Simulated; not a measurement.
{"material": "amorphous Hf₅₅Ti₄₅ oxide", "nominal_atomic_percent": {"Hf": 18.33, "O": 66.67, "Ti": 15.0}, "how_its_cells_were_made": "The learned potential PET-MAD-S 1.6 cooled 6 melts of about 100 atoms (starting temperature 3800 to 4400 K) at 84 to 96 K/ps, with its pressure corrected to DFT's, to 45% of their starting temperature, and then to 300 K in a few ps. VASP, in r²SCAN+rVV10 without spin, then relaxed each glass's atoms and volume at 0 K. Springs kept the hot anions from pairing. So fast a quench leaves more disorder than a real glass has, and the composition may really crystallise or unmix.", "cell": "Number 2 of 6. One cell's values scatter about the glass's.", "atoms_in_the_cell": {"Hf": 18, "O": 66, "Ti": 15}, "structure": {"method": "A learned potential's quench, last relaxed in r²SCAN+rVV10 by our DFT code.", "cubic_cell_side_angstrom": 10.624, "positions_angstrom": {"Hf": [[7.43, 4.18, 3.1], [2.19, 6.43, 5.76], [9.14, 7.86, 9.12], [10.62, 9.67, 4.6], [5.21, 0.69, 7.12], [6.8, 10.37, 10.21], [7.81, 0.92, 4.95], [0.43, 5.3, 8.55], [9.02, 1.36, 1.93], [1.26, 9.0, 7.71], [1.96, 1.85, 7.1], [7.64, 2.91, 7.74], [4.53, 4.15, 7.9], [2.4, 3.43, 10.4], [5.01, 5.92, 4.71], [1.31, 1.84, 3.44], [9.56, 4.97, 0.76], [4.25, 8.06, 1.54]], "O": [[5.96, 9.34, 1.25], [4.47, 3.87, 10.17], [9.3, 5.84, 9.59], [10.24, 8.36, 3.08], [6.61, 10.07, 6.26], [2.42, 7.29, 2.0], [1.04, 2.55, 5.4], [5.41, 10.13, 8.76], [8.89, 3.38, 1.63], [3.3, 2.05, 3.43], [3.93, 10.37, 5.79], [6.22, 3.96, 1.4], [0.49, 1.66, 1.59], [8.82, 7.31, 5.04], [3.87, 5.24, 6.33], [2.95, 4.49, 1.48], [6.62, 8.54, 4.09], [2.86, 7.74, 7.65], [0.21, 1.93, 8.22], [0.93, 3.78, 3.02], [7.92, 10.52, 3.0], [8.04, 0.92, 8.45], [6.14, 7.05, 6.13], [5.37, 3.88, 3.88], [0.21, 6.08, 1.83], [9.94, 9.56, 8.31], [8.4, 5.87, 2.31], [2.42, 1.46, 10.54], [1.68, 10.01, 9.4], [0.47, 4.08, 10.31], [3.94, 2.42, 6.26], [9.58, 0.14, 0.36], [5.05, 6.36, 2.66], [0.93, 4.87, 6.62], [4.63, 6.5, 0.26], [0.76, 6.27, 4.29], [10.57, 8.0, 10.61], [10.06, 0.88, 3.82], [0.31, 7.19, 7.94], [7.28, 1.41, 0.7], [3.71, 8.77, 10.32], [3.01, 5.32, 4.14], [3.33, 0.69, 8.07], [4.2, 9.41, 3.09], [0.84, 0.1, 6.6], [4.96, 1.03, 0.02], [1.47, 9.75, 1.45], [9.4, 4.58, 4.46], [6.49, 4.55, 7.18], [2.55, 3.4, 8.36], [5.67, 2.4, 8.47], [3.73, 7.56, 4.96], [1.77, 10.46, 4.01], [9.07, 4.49, 7.22], [7.92, 2.39, 3.63], [4.84, 6.02, 8.52], [7.05, 5.37, 4.71], [9.08, 2.1, 6.26], [6.53, 2.02, 6.14], [1.41, 8.45, 5.6], [5.78, 0.85, 4.01], [9.01, 10.0, 5.8], [2.22, 5.79, 9.43], [7.58, 3.5, 9.69], [8.12, 7.36, 7.4], [7.64, 8.65, 9.99]], "Ti": [[3.17, 9.33, 4.64], [1.76, 5.31, 2.84], [10.2, 3.75, 5.79], [6.18, 9.9, 3.01], [3.66, 0.02, 9.77], [3.6, 7.01, 9.19], [4.68, 2.31, 4.48], [0.77, 0.26, 0.26], [7.33, 8.47, 5.82], [7.64, 5.81, 6.45], [6.14, 2.72, 10.48], [4.7, 5.05, 1.29], [9.69, 0.63, 7.57], [9.63, 6.52, 3.66], [0.75, 8.05, 1.55]]}}, "density": {"method": "The volume that VASP's r²SCAN+rVV10 gave after the learned potential's quench.", "known_error": "It was 4% from the measured density (root mean square) in 45 oxide glasses and dense films.", "g_per_cm3": 6.91}, "thermal_conductivity": {"method": "Calculated by the harmonic theory of Allen and Feldman, in r²SCAN+rVV10 without spin, by our plane-wave PAW DFT code. That relaxed the cell's atoms again at its volume, to 0.003 eV/Å, and found its force constants by perturbation theory, at 500 eV and Γ. They were interpolated to 4×4×4 wavevectors, with the long-ranged forces of the Born charges. A mode's diffusivity sums its couplings to the others by the heat flux, and we gave that sum's delta function a Gaussian's standard deviation of 1.2 meV, which is four spacings of the lower half of the modes. The modes have Bose–Einstein statistics, and the structure is frozen at every temperature. Anharmonicity, the long free paths of sound waves, any electrons' heat and a film's interfaces are left out.", "known_error": "It usually reads low, and it failed its check on films. For about 55 bulk oxide glasses at room temperature, it gave a median 0.8 of the measured value, and 0.65 to 1.1 for eight in ten. About a quarter of those were measured as diffusivities, which we multiplied by our own heat capacities. For 19 oxide and nitride films the median was 0.8 too, but that range was 0.5 to 1.6, and it predicted the changes between one laboratory's films no better than assuming none. In–Zn and In–Ga–Zn oxides read 0.45 to 0.75, and no oxide of Hf or Zr could be checked. Other temperatures are nearly unchecked, and the cold values can be much lower still, as Si₃N₄'s was at 100 K.", "at_300_k_w_per_m_k": 0.875, "along_x_y_and_z_at_300_k_w_per_m_k": [0.889, 0.883, 0.853], "by_temperature_w_per_m_k": {"100 K": 0.406, "150 K": 0.579, "200 K": 0.71, "250 K": 0.806, "300 K": 0.875, "400 K": 0.963, "500 K": 1.01, "600 K": 1.04}}, "dielectric_response": {"method": "Perturbation theory in r²SCAN+rVV10 by our DFT code, on a shifted 2×2×2 mesh, with the ions' part from the harmonic modes at Γ. One soft mode can dominate that part in a cell.", "known_error": "These weren't themselves checked against measurements. In 356 oxide cells both constants were a median 2% above those of a method in VASP, whose static constant erred by about 25% against measured oxides. That one was 1.6 to 1.8 times too high for five of nine films with much La or Zr, and only 0.4 to 0.6 of the four highest measured constants, those of Nb₂O₅, SrTa₂O₆, LaLuO₃ and a bismuth borate.", "electronic_dielectric_constant": 4.72, "static_dielectric_constant": 24.6, "mean_born_charges_e": {"Hf": 5.26, "O": -2.52, "Ti": 4.79}}, "run_times": ["r²SCAN+rVV10 relaxation, perturbation theory with a field and Allen–Feldman sums in our DFT code (99 atoms): 732 s on 16 vCPUs (AMD EPYC)."]}